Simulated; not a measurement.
{"formula": "Fr2Sn(NH2)6", "space_group": "P-3", "property": "Mössbauer parameters", "of": {"nucleus": "119Sn"}, "method": {"name": "r²SCAN", "program": "dft", "known_error": "In our tests its isomer shifts missed 27 measured ones by 0.12 mm/s on average, and its splittings were typically a quarter off, and too large for tin(II)."}, "notes": ["The parameters are for atoms at rest. Velocities are for the γ ray of 23.87 keV. The splitting has the sign of eQVzz, for the excited level's tabulated quadrupole moment Q of −132 mb (Stone, IAEA, INDC(NDS)-0833, 2021).", "The isomer shift is against CaSnO₃ or SnO₂, from the density at the nucleus by a straight line that is fitted to the measured shifts of 27 sites. How well it ranks similar crystals hasn't been tested.", "Spin–orbit coupling is left out, which can move the gradients at and beside Sn. In our tests it moved some heavy elements' by next to nothing, and Bi's in Bi₂Se₃ by over half.", "The remaining notes are on the crystal's structure and ground state.", "Nearly all the compounds of Fr from which the hull is built are copies of like elements' compounds, so a missing competing phase is likelier than usual.", "The gap in r²SCAN is typically 20 to 30% too narrow, by our tests."], "caution": "The crystal's structure or ground state is in some doubt; see the notes after the results.", "structure": {"cell": {"a": 7.18, "c": 5.682}, "sites": [["Fr", "2d", "1/3", "2/3", 0.2331], ["Sn", "1a", 0, 0, 0], ["N", "6g", 0.0961, 0.2886, 0.7869], ["H", "6g", 0.1884, 0.9444, 0.616], ["H", "6g", 0.1208, 0.7405, 0.7856]], "relaxed_in": "r²SCAN", "starting_structure": "a guess, made by putting other elements into another crystal's structure, with its cell estimated from like compounds, by learned potentials and a fit to DFT's volumes"}, "values": {"sites": {"Sn": {"isomer_shift_mm_per_s": 0.41, "quadrupole_splitting_mm_per_s": 0.13, "Vzz_1e21_V_per_m2": -1.55, "asymmetry": 0, "Vzz_axis": "along c"}}}, "ground_state": {"method": "r²SCAN", "program": "dft", "energy_above_hull_meV_per_atom": 0, "magnetic_order": "none"}, "notes_on_the_results": {"notes": ["By Löwdin's projections, Sn's valence shell holds 0.92 s and 1.64 p electrons, of which the p orbital along the axis of Vzz holds 0.55 electrons, and the two across it 0.54 each on average. These counts move charge from anions to cations, so they compare only between sites with like neighbours, and to about 0.03 electron. In our tests an imbalance of under 0.2 electron followed the gradient poorly. In a few test crystals an s electron was worth about +3.6 mm/s of shift, and a p electron −0.4.", "The remaining notes are on the crystal's structure and ground state.", "The crystal's relaxation moved far from the starting structure."]}, "run_times": {"this_property": ["r²SCAN single point with electric field gradients (21 atoms, 162 k-points): 13 s on 16 vCPUs (Intel Xeon).", "r²SCAN single point (21 atoms, 162 k-points): 9 s on 16 vCPUs (Intel Xeon).", "Together these used 5.9 vCPU-minutes."]}}